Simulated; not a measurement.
{"fragment": "CH3NCH", "formula": "C2H4N", "face": "γ-TiAl(110)", "about": "Part of a network of reactions for the thermal atomic layer deposition of TiAl on itself. The slab was cut from the crystal at rev-vdW-DF2's lattice (a = 2.808, c = 4.064 Å), and is 8.4 Å thick, with its lowest 57% of atoms held and Al outermost. Its indices are those of the usual four-atom cell, whose a is √2 times that one. In rev-vdW-DF2 it had the lowest surface energy, by only 1 to 3%, of 8 endings of 5 low-index faces that aren't polar, each in its smallest cell, at chemical potentials midway between those of the film's equilibria with its two neighbouring solids. In rev-vdW-DF2's tests of this slab with Cl, CO and an adatom, a finer k-mesh than the energies' moved an energy of adsorption by up to 0.02 eV (1.3%), a wider cell (where the site was the same) by 0.02 eV (1.4%), and more held layers by 0.09 eV (6.0%), where the percentages are of those energies' mean size. The film is taken to be this form of the crystal, though it may grow in another, or be amorphous. The clean slab has no moment in rev-vdW-DF2, but r²SCAN+rVV10 has a magnetic state that is 5 meV an atom lower, which isn't used.", "method": "Plane-wave PAW DFT. rev-vdW-DF2 made the structures and vibrations, from starts that learned potentials proposed, and r²SCAN+rVV10, optB88-vdW and RPBE are single points on those structures. optB88-vdW is close kin to rev-vdW-DF2, so their agreement shows little, and RPBE has no dispersion, so it binds large fragments too weakly. A star marks what is adsorbed. Each fragment is alone in its cell on a clean face, where a film that grows is crowded and rough. Energies are electronic, with no zero-point energy unless they say so. The slab is Al48Ti36, with its lowest 48 atoms held, in a cell of 1.37 nm² by 25 Å, with a dipole correction. Its k-mesh is 2×2 shifted for structures and 3×3 for energies, which are extrapolated from a Gaussian smearing of 0.2 eV. Each energy had a search for lower electronic states. rev-vdW-DF2's also tested for a magnet, and the other methods have spin only where it found one. Free molecules and solids were relaxed in rev-vdW-DF2 too, in cells and meshes of their own, and each method has one cutoff for them and the slab. Atoms count as bonded within 1.22 times the sum of their covalent radii plus 0.1 Å, and hollows of different stacking aren't told apart. Wavenumbers are with the slab held still, so by the reduced mass the stretch of a bond to one of its atoms is too low, by up to about half where that atom is much the lighter.", "search": "The learned potential PET-MAD relaxed 112 starts, which were made by docking it at random sites. It then tried 64 changes to the lowest. Another learned potential relaxed 144 more starts. DFT relaxed 5 of the proposed structures.", "known_errors": ["Against 9 binding energies of H, O and small molecules on Ru, Rh and Ir, derived from measurements, the mean absolute error was 0.33 eV (29% of the mean size) in rev-vdW-DF2, 0.49 (43%) in r²SCAN+rVV10, 0.33 (29%) in optB88-vdW and 0.29 (25%) in RPBE. In rev-vdW-DF2, all of them were too strong. RPBE's error is mostly that of NH₃ and two alkanes, which it binds too weakly or not at all. In rev-vdW-DF2, 7 differences between them of over 0.2 eV (0.61 on average) were 25% off, and 100% had the right sign. So rev-vdW-DF2 missed our pass mark (0.2 eV and 25%, with differences under 50% off and 85% right in sign). Trends between faces are barely tested. No measured case had a halogen, a precursor or a large ligand, or was on Mo or a compound.", "A random 75 early fragments were searched again, about three times as hard and from another seed. In rev-vdW-DF2 that found a state over 0.1 eV lower (3% of a mean formation energy) in 6 of them, by at most 0.8 eV. The larger ones among them had had about 50 to 65 starts on PET-MAD, where later ones have 112."], "formation_energy_eV": {"reaction": "2 CH4(g) + NH3(g) → CH3NCH* + 3.5 H2(g)", "rev-vdW-DF2": 1.67, "r²SCAN+rVV10": 2.02, "optB88-vdW": 1.62, "RPBE": 2.94, "range": "1.32 eV, 64% of their mean size (0.40 eV without RPBE)", "signs": "agree"}, "in_rev-vdW-DF2": {"bonded": "C to 1 Al and 2 Ti; H to 1 Ti; N to 1 Al and 1 Ti", "bonds_to_the_slab_Å": {"C1–Al(s)": [2.03], "C1–Ti(s)": [2.17, 2.2], "H2–Ti(s)": [1.95], "N3–Al(s)": [1.93], "N3–Ti(s)": [2.29]}, "own_bonds_Å": {"C1–H2": 1.17, "C1–N3": 1.41, "N3–C4": 1.47, "C4–H5": 1.1, "C4–H6": 1.1, "C4–H7": 1.1}, "bader_charge_e": -1.95, "bader_charges_e": {"C1": -0.79, "H2": -0.06, "N3": -1.43, "C4": 0.33, "H5": 0.01, "H6": -0.01, "H7": 0.0}, "work_function_eV": {"clean": 4.29, "with_it": 3.98}, "d_band_centre_of_the_bonded_atoms_when_clean_eV": 1.13, "largest_move_of_a_slab_atom_Å": 0.44, "wavenumbers_cm-1": "138 182 207 272 297 376 501 553 743 933 1082 1126 1172 1293 1386 1410 1431 2210 2893 2961 2964", "poses_and_their_eV_above_it_on_the_structures_mesh": [["C to 1 Al and 2 Ti; H to 1 Ti; N to 1 Al and 1 Ti", 0.0], ["C to 2 Al and 2 Ti; N to 2 Al and 1 Ti", 0.12], ["C to 2 Al and 2 Ti; N to 2 Al and 1 Ti", 0.14], ["C to 2 Al and 1 Ti; N to 2 Al", 0.48], ["C to 2 Al and 1 Ti; N to 2 Al and 1 Ti", 0.57]], "structure_Å": "C1 0.00 0.00 0.42; H2 0.30 1.11 0.61; N3 0.97 -0.86 0.97; C4 0.71 -1.49 2.27; H5 0.77 -0.74 3.08; H6 1.46 -2.28 2.46; H7 -0.29 -1.96 2.28; Ti(s) 0.31 -1.55 -1.10; Ti(s) 0.24 1.24 -1.33; Al(s) -2.01 -0.19 0.17; Al(s) 2.64 -0.26 0.23"}, "run_times": ["a search for a fragment's poses with the learned potential PET-MAD (91 atoms): 1,331 s on 16 vCPUs (Intel Xeon).", "relaxations with a learned potential, and not DFT (91 atoms): 21 s on one shared H100.", "rev-vdW-DF2 relaxation of a slab, 6 runs (84 to 91 atoms): 24 to 235 s each on 16 vCPUs (AMD EPYC, Intel Xeon).", "rev-vdW-DF2 single point on a slab, with a search for lower electronic states, 3 runs (84 to 91 atoms): 22 to 449 s each on 16 vCPUs (AMD EPYC).", "r²SCAN+rVV10 single point on a slab, with a search for lower electronic states, 2 runs (84 to 91 atoms): 85 to 125 s each on 16 vCPUs (AMD EPYC).", "optB88-vdW single point on a slab, with a search for lower electronic states, 2 runs (84 to 91 atoms): 35 to 107 s each on 16 vCPUs (AMD EPYC, Intel Xeon).", "RPBE single point on a slab, with a search for lower electronic states, 2 runs (84 to 91 atoms): 26 to 40 s each on 16 vCPUs (AMD EPYC).", "rev-vdW-DF2 force constants of an adsorbate by finite differences in the DFT code, 2 runs (91 atoms): 258 to 306 s each on 16 vCPUs (AMD EPYC)."]}